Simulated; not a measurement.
{"property": "capture of carriers at a defect's level", "host": "wurtzite GaN", "formula": "GaN", "space_group": "P6_3mc", "defect": "Sn on a site of Ga next to Sn on a site of Ga", "symbol": "Sn_Ga–Sn_Ga", "level": "(+2/+1)", "series": ["Capture at the levels of Sn_Ga–Sn_Ga in wurtzite GaN", "Capture at the (+2/+1) level of Sn_Ga in wurtzite GaN, alone and with a neighbouring defect"], "method": "Every value is calculated by DFT, and not measured, in our plane-wave PAW DFT code. Each is under its method's name: the screened hybrid HSE06; DD-r²SCAN, which is r²SCAN with a share of 1/ε∞ = 0.184 of unscreened exact exchange; the middle-range hybrid HISS; or plain r²SCAN, whose gap is too narrow. The cell has 156 sites, on r²SCAN's lattice, with one mean-value k-point and smooth cutoffs centred on 480 eV (HSE06 and HISS) and 510 eV (DD-r²SCAN and r²SCAN). Each charge's start came from a search of many sites, shapes and spins in r²SCAN and HSE06, on an earlier build. HSE06 relaxed those starts. To find two states that a downhill path joins, one charge's structure is then given the other charge and relaxed. Each method relaxed both states at those spins, and followed each along the line through the minima, with closed shells kept unpolarised. Lower electronic states were searched for at both minima's structures, and not at the other points. The points take a looser SCF tolerance than the default, which moved a test's energy by under 0.2 meV. Where the carrier leaves its orbital on the defect, the difference of the two curves is extended as a straight line. Levels have Kumagai and Oba's correction (Phys. Rev. B 89, 195205), and count from that method's own band edges. The ions beyond the cell are added, as a second vibration that a point charge displaces, to the relaxation energies, Huang–Rhys factors, light, barriers and cross-sections. Cross-sections follow Alkauskas, Yan and Van de Walle (Phys. Rev. B 90, 075202), on each method's anharmonic curves. All take HSE06's electron–phonon coupling with the bands within 26 meV of the edge, uncorrected for the cell's charge, and a point charge's Sommerfeld factor at HSE06's harmonic mean mass. That analysis is by our own code. There is no spin–orbit coupling, dispersion term, vibrational entropy or narrowing of the gap by vibrations.", "lab_check": {"result": "This kind missed most of the marks that were set before it was compared with measurements. Only its levels passed. The figures are HSE06's, mostly for Si, Ge and GaN, and no gate oxide or silicon nitride was checked.", "levels": "Passed in HSE06 and DD-r²SCAN, and missed in the other two. 55 of 57 were found, and missed by 0.13 eV on average (10% of the gap), and by up to 0.67. DD-r²SCAN's missed by 0.13, HISS's by 0.18 and r²SCAN's by 0.28. Differences within a host missed by 0.14 eV, which is 90% of their mean size, though those over 0.2 eV had the right sign in 93% of pairs. The only three in oxides (Ga₂O₃ and ZnO) were all about 0.4 eV too shallow (34 to 71% of their depth). HSE06's gaps of GaN and AlN are 8% too narrow, and the other hybrids' 5 to 16% too wide. Oxides' gaps may be further off.", "relaxation_energies": "Missed. 20 were too large by 0.17 eV on average (53% of the measured mean), as an offset and not a factor, and the other hybrids' were larger still. In GaN about 0.07 eV of that comes from how the measured ones are defined. Changes within a host were good to 28%, and those over 0.1 eV had the right sign in 96% of pairs. Ten phonon energies were 37% too low, largely as they leave out the ions beyond the cell.", "light": "Missed. All 16 energies were too low, by 0.45 eV on average (17%; DD-r²SCAN's missed by 12% and HISS's by 11%) and by up to 1.3 in ZnO, though changes over 0.2 eV within a host all had the right sign. Ten widths in GaN were within 11% on average, but their order was unreliable.", "cross_sections": "Missed badly. 30 of 44 got a value. The 16 that release under three times their relaxation energy were off by a median factor of 10, and by up to 10⁵. The other 14 were off by a median factor of about 6,000, and by up to 10¹⁰ or more, nearly all too low, as were all 7 at attractive centres.", "barriers": "Missed. The cross-sections' own had a value for only 11, which missed by 0.02 eV on average, or as much as their size. Of the 16 classical barriers on the curves, 8 were under 0.1 eV, and the rest were 0.12 to 2.3 eV. So a high barrier or a small cross-section here doesn't show that the real capture is slow."}, "known_error": "A random sample, of 69 levels of 25 defects, was repeated in HSE06 in a cell about twice as large, at one k-point. In gaps over 2 eV the levels moved by 0.3% of the gap on average, the relaxation energies by 1.5% of their mean and the barriers by 5% of theirs. In narrower gaps those were 1.3%, 7% and 27%, the last mostly in a few cases. Cross-sections typically moved under twofold, but at worst by over 10⁵ (in Ge). By the later, fuller set of those repeats, about one in nine distances between the minima, and one in seven Huang–Rhys factors, moved by 10% or more. Searching 26 crossings in all coordinates changed their barriers by about 20% of their mean, and lowered 5 by over 0.1 eV. In a small cell, VASP's HSE06 repeated 172 sums of the two relaxation energies to 0.3% of their mean in the wider gaps, and to 0.5% in the narrower. In one more it ended in another electronic state, and was 55% higher. A barrier that rests on an extended curve is rough. Searching 61 defects again, with three times the random moves, found a lower state at 7 of their 183 stable charges (4%).", "definitions": "Q is the mass-weighted distance along the straight line from the higher charge's minimum (x = 0) to the lower's (x = 1). A charge's relaxation energy is its energy at the other's structure above its own minimum. Its phonon energy is from the cell's curvature along Q about that minimum, and its Huang–Rhys factor counts the phonons in its relaxation. A barrier on the curves is the least classical energy at which the two states meet, with the carrier at its band's edge. Tunnelling or a crossing off the line can make a real activation energy far lower, and a repulsive centre's field adds to it. Marcus's is (released − λ)²/4λ, for the mean relaxation energy λ, where the two are within twofold. A capture is inverted if it releases more than the final charge's relaxation energy. Light's energies are vertical ones, between the level and that band's edge. They're given where they lie in the gap and both charges keep the carrier on the defect, and don't show that it glows. A width is at half height, for a Gaussian. It takes one vibration along the line for all those in the cell, and so is narrower than they would give wherever soft and stiff ones both take part. A cross-section is for direct capture by many phonons alone, into one final structure, and is the coefficient over √(3kT/m), with the density-of-states mass. It leaves out capture through excited or hydrogen-like states, other vibrations, Auger capture and light, so a real one can be far larger. The carrier is taken to be in its band, though many oxides trap holes by themselves. A host's atom between the sites, with an empty site beside it, has sometimes just swung aside by about 1 Å, with its bonds whole. A small v is a vacancy.", "notes_with_values_in_HSE06_unless_they_name_another_method": ["Some of these results are doubtful; see the notes after them."], "band_gap_eV": {"HSE06": 3.21, "DD-r²SCAN": 3.69, "HISS": 4.06, "r²SCAN": 2.36}, "level_above_valence_band_eV": {"HSE06": 3.07, "DD-r²SCAN": 3.29, "HISS": 3.63, "r²SCAN": 2.4}, "distance_between_the_minima_u½Å": {"HSE06": 2.46, "DD-r²SCAN": 2.74, "HISS": 2.84, "r²SCAN": 0.53}, "longest_move_of_an_atom_Å": {"HSE06": 0.17, "DD-r²SCAN": 0.19, "HISS": 0.2, "r²SCAN": 0.04}, "part_of_each_relaxation_energy_from_ions_beyond_the_cell_eV": 0.14, "states": [{"charge": 2, "net_spin_μB": 0, "structure_in_HSE06": "One Sn lies on a 4-fold site of Ga, with 4 N at 2.02 to 2.05 Å. One Sn lies on a 4-fold site of Ga, with 4 N at 2.02 to 2.05 Å. Those two atoms are 3.30 Å apart.", "relaxation_energy_eV": {"HSE06": 0.79, "DD-r²SCAN": 0.94, "HISS": 1.07, "r²SCAN": 0.2}, "phonon_energy_meV": {"HSE06": 30, "DD-r²SCAN": 30, "HISS": 31, "r²SCAN": 42}, "Huang_Rhys_factor": {"HSE06": 23.0, "DD-r²SCAN": 28.0, "HISS": 32.0, "r²SCAN": 3.0}}, {"charge": 1, "net_spin_μB": 1, "structure_in_HSE06": "One Sn lies on a 4-fold site of Ga, with 4 N at 2.06 to 2.09 Å. One Sn lies on a 4-fold site of Ga, with 4 N at 2.06 to 2.09 Å. Those two atoms are 3.05 Å apart.", "relaxation_is_a_rough_one_from_an_extended_curve_in": "HSE06, DD-r²SCAN and HISS", "relaxation_energy_eV": {"HSE06": 0.59, "DD-r²SCAN": 0.78, "HISS": 0.73, "r²SCAN": 0.18}, "phonon_energy_meV": {"HSE06": 21, "DD-r²SCAN": 25, "HISS": 28, "r²SCAN": 29}, "Huang_Rhys_factor": {"HSE06": 23.0, "DD-r²SCAN": 27.0, "HISS": 22.0, "r²SCAN": 2.8}}], "electron_capture": {"reaction": "Sn_Ga–Sn_Ga(+2) + e⁻ → Sn_Ga–Sn_Ga(+1)", "centre": "attractive", "energy_released_eV": {"HSE06": 0.14, "DD-r²SCAN": 0.4, "HISS": 0.42, "r²SCAN": -0.03}, "barrier_rests_on_an_extended_curve_in": "HSE06, DD-r²SCAN and HISS", "barrier_on_the_curves_eV": {"HSE06": 0.09, "DD-r²SCAN": 0.05, "HISS": 0.04, "r²SCAN": 0.07}, "Marcus's_barrier_eV": {"HSE06": 0.11, "DD-r²SCAN": 0.06, "HISS": 0.06, "r²SCAN": 0.07}, "absorbed_light_that_frees_the_carrier_eV": {"HSE06": 0.93, "DD-r²SCAN": 1.34, "HISS": 1.49, "r²SCAN": 0.17}, "no_cross_section": "No usable electron–phonon coupling was obtained."}, "hole_capture": {"reaction": "Sn_Ga–Sn_Ga(+1) + h⁺ → Sn_Ga–Sn_Ga(+2)", "centre": "repulsive", "energy_released_eV": {"HSE06": 3.07, "DD-r²SCAN": 3.29, "HISS": 3.63, "r²SCAN": 2.4}, "barrier_rests_on_an_extended_curve_in": "r²SCAN", "barrier_on_the_curves_eV": {"r²SCAN": "1.8 to over 2.5, by where the extension begins"}, "Marcus's_barrier_eV": {"HSE06": 2.05, "DD-r²SCAN": 1.72, "HISS": 2.09, "r²SCAN": "over 2.5"}, "emitted_light_eV": {"HSE06": 2.28, "DD-r²SCAN": 2.35, "HISS": 2.57, "r²SCAN": 2.2}, "its_width_at_0_K_eV": {"HSE06": 0.47, "DD-r²SCAN": 0.48, "HISS": 0.5, "r²SCAN": 0.3}, "doubts_on_the_cross_section": "In HSE06 the capture releases over three times its relaxation energy, where one vibration gives far too little, and other routes usually take over.", "direct_multiphonon_cross_section_at_300_K_cm²": {"HSE06": "under 1e-24", "DD-r²SCAN": "under 1e-24", "HISS": "under 1e-24"}, "in_HSE06": {"coupling_eV_per_u½Å": 0.0073, "coupling_taken_at": "Sn_Ga–Sn_Ga(+1)", "Sommerfeld_factor_at_300_K": 0.0056}}, "agreement_between_methods": {"the_level_lies": {"in the gap's upper half": "HSE06, DD-r²SCAN and HISS", "outside the gap": "r²SCAN"}, "the_lower_barrier_on_the_curves_is": {"the electron's": "HSE06, DD-r²SCAN and HISS"}, "the_electron's_capture_is": {"not inverted": "HSE06, DD-r²SCAN, HISS and r²SCAN"}, "the_hole's_capture_is": {"inverted": "HSE06, DD-r²SCAN, HISS and r²SCAN"}, "range_of_λ_among_the_hybrids_as_percent_of_its_mean": 25}, "atoms_in_HSE06": {"orbital_that_takes_the_carrier": "By Löwdin's projections at x = 0.75 and one k-point, which can make like atoms differ, it has 13% on N7 (mostly p), 11% on Sn1 (mostly s), 11% on Sn2 (mostly s), 6% on N3 (mostly p), 6% on N4 (mostly p) and 6% on N6 (mostly p), and 12% on the half of the atoms that is furthest from the defect.", "bonds_and_near_distances_that_change_most_Å_from_+2_to_+1": ["Ga1–N7 1.998 → 1.941", "N7–Ga2 1.985 → 1.929", "N2–Sn1 2.018 → 2.064", "N1–Sn2 2.017 → 2.064", "N7–Sn1 2.051 → 2.088", "N7–Sn2 2.051 → 2.088"], "columns": "atom | place at x = 0, in Å from the defect's middle | move to x = 1, in Å | moments at x = 0 and 1, in μB | Bader charges likewise", "nearest_atoms": ["Sn1 | -0.82 1.43 0.00 | 0.04 -0.12 0.02 | 0.00 0.14 | 2.08 1.87", "Sn2 | 0.82 -1.43 0.00 | -0.08 0.09 0.02 | 0.00 0.14 | 2.08 1.88", "N1 | 2.49 -2.35 -0.67 | -0.06 0.03 0.03 | 0.00 0.00 | -1.66 -1.67", "N2 | -0.79 3.33 -0.67 | 0.00 -0.07 0.03 | 0.00 0.00 | -1.66 -1.67", "N3 | -0.87 -2.33 -0.66 | -0.02 -0.05 -0.03 | 0.00 0.07 | -1.66 -1.66", "N4 | -2.46 0.42 -0.66 | -0.05 0.00 -0.03 | 0.00 0.07 | -1.66 -1.66", "N5 | 0.80 -1.38 2.04 | 0.02 -0.02 0.05 | 0.00 0.06 | -1.66 -1.66", "N6 | -0.79 1.38 2.04 | 0.00 0.03 0.06 | 0.00 0.06 | -1.66 -1.66", "N7 | 0.87 0.50 -0.69 | 0.12 0.07 -0.10 | 0.00 0.15 | -1.65 -1.63", "Ga1 | 0.83 0.48 -2.68 | 0.02 0.01 -0.04 | 0.00 0.01 | 1.70 1.69", "Ga2 | 2.48 1.43 0.02 | 0.04 0.02 -0.01 | 0.00 0.01 | 1.70 1.69"]}, "curves_in_HSE06": {"columns": "x | Q in u½Å | the cell's energy in eV above its own minimum, of Sn_Ga–Sn_Ga(+2) | of Sn_Ga–Sn_Ga(+1). Brackets mark a point that the curve leaves out, as one charge's electrons are changing their state there or before it, and a dash one that wasn't obtained.", "points": ["-2.05 | -5.04 | 2.594 | (2.767)", "-1.49 | -3.68 | 1.395 | (1.574)", "-0.97 | -2.39 | 0.597 | (0.772)", "-0.47 | -1.15 | 0.139 | (0.292)", "0.00 | 0.00 | 0.000 | (0.092)", "0.25 | 0.62 | 0.040 | (0.057)", "0.50 | 1.23 | 0.161 | (0.039)", "0.75 | 1.85 | 0.362 | 0.015", "1.00 | 2.46 | 0.643 | 0.000", "1.85 | 4.55 | 2.186 | 0.367", "2.06 | 5.08 | 2.710 | 0.607", "2.55 | 6.27 | 4.099 | 1.408", "3.04 | 7.49 | (5.793) | 2.611"]}, "host_crystal": {"primitive_cell_Å": ["3.1839 0.0000 0.0000", "-1.5920 2.7574 0.0000", "0.0000 0.0000 5.1846"], "supercell_matrix": [[3, -1, 1], [-2, -3, 2], [1, -2, -2]], "nearest_image_Å": 12.6, "means_over_directions_in_r²SCAN": {"optical_permittivity": 5.43, "static_permittivity": 9.95, "mean_longitudinal_optical_phonon_meV": 91}, "masses_of_one_band_and_valley_in_HSE06": {"electron": {"density_of_states": 0.2, "harmonic_mean": 0.2}, "hole": {"density_of_states": 1.4, "harmonic_mean": 0.51}}}, "notes_on_the_results": {"notes_with_values_in_HSE06_unless_they_name_another_method": ["In the search for starts this pair at +2 and +1 lay above its separated parts at every Fermi level, so there it isn't bound, and would last only while they can't move.", "In r²SCAN the level lies outside the gap, so one of the two charges would give up its carrier to a band.", "In r²SCAN the carrier's orbital reaches across much of the cell, so its values may depend on the cell's size."]}, "run_times": ["HSE06 relaxation and search for lower electronic states in our DFT code, 3 runs (156 atoms): 23 to 33 s each on one H100.", "HSE06 in our DFT code: both charges' relaxations, the points of both curves, and the searches for lower electronic states (156 atoms): 160 s on one H100.", "HSE06 relaxation of the perfect supercell, and band edges in the primitive cell, in our DFT code (156 atoms): 19 s on one H200.", "HSE06 electron–phonon couplings with the band edges in our DFT code (156 atoms): 92 s on one H100.", "DD-r²SCAN in our DFT code: both charges' relaxations, the points of both curves, and the searches for lower electronic states (156 atoms): 218 s on one H100.", "DD-r²SCAN relaxation of the perfect supercell, and band edges in the primitive cell, in our DFT code (156 atoms): 17 s on one H200.", "HISS in our DFT code: both charges' relaxations, the points of both curves, and the searches for lower electronic states (156 atoms): 196 s on one H100.", "HISS relaxation of the perfect supercell, and band edges in the primitive cell, in our DFT code (156 atoms): 28 s on one H200.", "r²SCAN in our DFT code: both charges' relaxations, the points of both curves, and the searches for lower electronic states (156 atoms): 663 s on 32 vCPUs (Intel Xeon 6975P-C).", "r²SCAN relaxation of the perfect supercell, and band edges in the primitive cell, in our DFT code (156 atoms): 12 s on one H200."]}